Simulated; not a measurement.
{"formula": "Fe3S8", "space_group": "R-3", "property": "a calculation that gave no result", "of": {"calculation": "magnetocrystalline anisotropy", "settings": {"functional": "r2SCAN", "self-consistent": false}}, "method": {"name": "magnetocrystalline anisotropy, for the crystal as relaxed in r²SCAN", "program": "dft"}, "notes": ["The remaining notes are on the crystal's structure and ground state.", "Without a U, r²SCAN can turn an insulating sulfide or selenide with moments into a metal, as r²SCAN did GaV₄S₈ in our tests, though most such metals had no gap in HSE06 either.", "r²SCAN can give a metal moments that are too large, or that the real one lacks, and can choose the wrong order."], "structure": {"cell": {"a": 7.786, "c": 9.434}, "sites": [["Fe", "9d", 0.5, 0, 0.5], ["S", "6c", 0, 0, 0.115], ["S", "18f", 0.0204, 0.2726, 0.3654]], "relaxed_in": "r²SCAN", "starting_structure": "a calculated one from the Alexandria database"}, "ground_state": {"method": "r²SCAN", "program": "dft", "energy_above_hull_meV_per_atom": 77, "magnetic_order": "ferromagnetic"}, "notes_on_the_results": {"notes": ["The anisotropy is not settled, since the spins' response to spin–orbit coupling comes out unstable. An unstable response may be the method's fault, or the calculated collinear order may be no minimum."]}, "run_times": {"this_calculation": ["r²SCAN single point with force-theorem magnetic anisotropy, stopped by an error, 3 runs (11 atoms, 256 k-points, spin-polarised): 20 to 56 s each on 16 vCPUs, summing to 1.8 min."]}}